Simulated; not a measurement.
{"formula": "Rb2Mo(IO3)6", "space_group": "R-3", "property": "Bader charges", "method": {"name": "r²SCAN, with Bader's analysis of the density", "program": "our DFT code", "known_error": "In our tests on over 100 crystals, our DFT code's and VASP's mean charges of an element differed by 0.01 e in the median, and by about 0.3 e at most, in perchlorates, where our DFT code's match a calculation with all the electrons."}, "notes": ["A Bader charge is not an oxidation state: in a salt it's usually smaller, and in an alloy it also counts how the atoms share the space.", "Our own script averages the atoms' charges, and gives any maximum of the density on a bond between two like atoms of a non-metal or metalloid to those atoms.", "The values leave out spin–orbit coupling.", "The remaining notes are on the crystal's structure and ground state.", "r²SCAN can choose the wrong magnetic order, or give one to a crystal that really has none."], "caution": "The crystal's structure or ground state is in some doubt; see the notes after the results.", "structure": {"cell": {"a": 11.508, "c": 11.505}, "sites": [["Rb", "6c", 0, 0, 0.3329], ["Mo", "3a", 0, 0, 0], ["I", "18f", 0.0182, 0.4063, 0.7772], ["O", "18f", 0.0467, 0.5739, 0.3599], ["O", "18f", 0.0663, 0.5413, 0.122], ["O", "18f", 0.074, 0.1612, 0.1048]], "relaxed_in": "r²SCAN", "starting_structure": "a measured one from the Crystallography Open Database"}, "values": {"mean_charges_e": {"Rb": 0.9, "Mo": 2.42, "I": 2.68, "O": -1.13}, "mean_basin_volumes_Å3": {"Rb": 24.8, "Mo": 10.4, "I": 16.9, "O": 15.5}}, "ground_state": {"method": "r²SCAN", "program": "our DFT code", "energy_above_hull_meV_per_atom": 57, "magnetic_order": "antiferromagnetic"}, "notes_on_the_results": {"notes": ["The remaining notes are on the crystal's structure and ground state.", "Without a U, the gap in r²SCAN of a compound with moments on an open d shell can be several times too narrow."]}, "run_times": {"this_property": ["Our DFT code, r²SCAN single point with Bader charges (54 atoms, 50 k-points, spin-polarised): 2.6 min on 16 vCPUs (AMD EPYC)."]}}